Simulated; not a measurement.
{"formula": "PbAl2O4", "space_group": "Ama2", "property": "surface energy and band edges", "of": {"face": "(0 1 1)", "terminations": ["2 Al, with 2 O at 0.08 Å beneath it as cut", "Pb, with 2 O at 0.15 Å, Pb at 0.27 Å and O at 0.87 Å beneath it as cut"]}, "method": {"name": "r²SCAN on a slab", "program": "dft"}, "notes": ["The cut breaks 4.5 Al–O (1.76 Å) and 4.5 Pb–O (2.42 Å) bonds per nm², for the two new faces together.", "The slab's two sides differ, so its energy and stress are their means, and any pair of numbers is in the order of the terminations.", "The slab is bare and stoichiometric. A learned potential (PET-OMat) chose its cut.", "The values leave out spin–orbit coupling.", "The remaining notes are on the crystal's structure and ground state.", "The gap in r²SCAN is typically 20 to 30% too narrow, by our tests.", "With spin–orbit coupling a gap in r²SCAN is usually too narrow, so it needn't be nearer the real one than the gap without."], "caution": "Some of these results are doubtful; see the notes after them.", "structure": {"cell": {"a": 8.467, "b": 9.252, "c": 5.084}, "sites": [["Pb", "4b", 0.25, 0.0299, 0], ["Al", "8c", 0.0542, 0.1718, 0.4687], ["O", "4a", 0, 0, 0.3588], ["O", "4b", 0.25, 0.1856, 0.3501], ["O", "8c", 0.0555, 0.1911, 0.8126]], "relaxed_in": "r²SCAN", "starting_structure": "a measured one from the Crystallography Open Database", "slab": {"atoms": 70, "thickness_A": 22.3, "surface_cell": {"a": 5.28, "b": 8.47, "gamma": 90.0}}}, "values": {"mean_surface_energy_J_per_m2": null, "ionisation_energy_eV": null, "electron_affinity_eV": null}, "ground_state": {"method": "r²SCAN", "program": "dft", "energy_above_hull_meV_per_atom": 6, "magnetic_order": "none"}, "notes_on_the_results": {"notes": ["As cut, the slab has an electric field inside, from a polar cut or from charge that passes between its sides, and it wasn't relaxed. Another termination of this face needn't have one. Such a field tilts a slab's levels, and makes its energy depend on its thickness. So its figures are unreliable, and none is given as a value."], "on_the_method": {"known_error": "None applies, since it gives no value."}}, "run_times": {"this_property": ["The learned potential PET-OMat, first guess at the structure, which DFT may not use (14 atoms): 14 s on 4 vCPUs (AMD EPYC).", "The learned potential PET-OMat, screening and relaxations of candidate slabs, 4 runs (at most 128 atoms): from 3.0 min (1 face) to 11 min (13 faces) on 16 vCPUs (AMD EPYC), summing to 22 min.", "r²SCAN single point, 23 runs: from 8 s (28 atoms, 16 k-points, cell with vacuum) to 3.2 min (70 atoms, 66 k-points, cell with vacuum) on 16 vCPUs, summing to 17 min.", "r²SCAN single point, 11 runs: from 6 s (14 atoms, 48 k-points) to 38 s (28 atoms, 36 k-points) on 4 vCPUs, summing to 4.8 min.", "r²SCAN relaxation in a fixed cell (28 atoms, 16 k-points, cell with vacuum, 5 steps): 4 s on one H100 GPU.", "r²SCAN relaxation in a fixed cell, 11 runs (cell with vacuum): from 18 s (56 atoms, 8 k-points, 7 steps) to 97 s (140 atoms, 4 k-points, 7 steps) on 16 vCPUs, summing to 8.1 min.", "r²SCAN single point with band energies, 6 runs (cell with vacuum): from 42 s (42 atoms, 16 k-points, bands at 38 k-points) to 2.8 min (140 atoms, 8 k-points, bands at 13 k-points) on 16 vCPUs (AMD EPYC), summing to 9.8 min.", "r²SCAN single point with band energies, 2 runs (14 atoms, bands at 1 k-point): 7 s (32 k-points) and 8 s (48 k-points) on 4 vCPUs (AMD EPYC).", "HSE06 single point with band energies (14 atoms, 32 k-points, bands at 2 k-points): 18 s on 16 vCPUs (AMD EPYC).", "HSE06 single point, 6 runs (cell with vacuum): from 33 s (28 atoms, 9 k-points) to 2.5 min (84 atoms, 3 k-points) on 16 vCPUs (AMD EPYC), summing to 8.1 min.", "Together these used 18 vCPU-hours and 4 s of an H100.", "These runs were for 8 cuts of its faces together."]}}